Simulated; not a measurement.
{"formula": "Tl2AgAlCl6", "space_group": "P-3m1", "property": "Bader charges", "method": {"name": "r²SCAN+rVV10, with Bader's analysis of the density", "program": "our DFT code", "known_error": "In our tests on over 100 crystals, our DFT code's and VASP's mean charges of an element differed by 0.01 e in the median, and by about 0.3 e at most, in perchlorates, where our DFT code's match a calculation with all the electrons."}, "notes": ["A Bader charge is not an oxidation state: in a salt it's usually smaller, and in an alloy it also counts how the atoms share the space.", "Our own script averages the atoms' charges, and gives any maximum of the density on a bond between two like atoms of a non-metal or metalloid to those atoms.", "The values leave out spin–orbit coupling.", "The remaining notes are on the crystal's structure and ground state.", "r²SCAN+rVV10 puts Cu's and Ag's filled d levels too high, so such a compound's gap is typically 1 to 2 eV too narrow, and can close.", "With spin–orbit coupling a gap in r²SCAN+rVV10 is usually too narrow, so it needn't be nearer the real one than the gap without."], "values": {"mean_charges_e": {"Tl": 0.79, "Ag": 0.61, "Al": 2.47, "Cl": -0.78}, "mean_basin_volumes_Å3": {"Tl": 32.9, "Ag": 19.9, "Al": 4.2, "Cl": 28.5}}, "structure": {"cell": {"a": 6.838, "c": 6.527}, "sites": [["Tl", "2d", "1/3", "2/3", 0.3188], ["Ag", "1a", 0, 0, 0], ["Al", "1b", 0, 0, 0.5], ["Cl", "6i", 0.1614, 0.8386, 0.7059]], "relaxed_in": "r²SCAN+rVV10", "starting_structure": "a calculated one from the Alexandria database"}, "ground_state": {"method": "r²SCAN+rVV10", "program": "our DFT code", "energy_above_hull_meV_per_atom": 39, "magnetic_order": "none"}, "run_times": {"this_property": ["Our DFT code, r²SCAN+rVV10 single point with Bader charges (10 atoms, 180 k-points): 31 s on 4 vCPUs (Intel Xeon)."]}}